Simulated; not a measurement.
{"material": "amorphous Ta₀.₈Mg₀.₂O₂.₂ on Si", "family": "amorphous insulators on silicon, germanium and other cubic channels", "design": {"channel": "Si", "host": "Ta", "guest": "Mg", "share": 0.2, "nitrogen": 0}, "what": "one cell of amorphous Ta₀.₈Mg₀.₂O₂.₂", "formula": "Mg6Ta24O66", "method": "Quenched from the melt with the learned potential PET-MAD, which also gave the vibrations, and relaxed with its cell in r²SCAN (our DFT code). The gap with vibrations is from one snapshot, so its difference from the gap at rest is noisy. A gap is at Γ. It passes over one filled level for every 20 anions, and up to as many empty ones that are spread over fewer than ten atoms. The optical permittivity is from r²SCAN in VASP.", "check_against_measurements": {"summary": "This method failed its check, against internal photoemission from one group on 12 channels and photoemission from seven groups on silicon. Between channels, a change in the insulator's conduction edge over the channel's valence edge was 0.68 eV off (root mean square), where 0.5 was allowed and predicting no change gives 0.70. A change of insulator was 0.69 eV off for electrons, against 0.64, and 0.87 for holes, against 0.92. Without silica, both were about twice as far off as predicting no change. Against internal photoemission, the conduction edges of insulators other than silica lay 0.5 eV too low on silicon, on average, and 0.5 eV too high on germanium. Barriers for holes were 0.7 eV too high on average, and Al₂O₃'s and HfO₂'s on silicon 0.9 to 2.3 eV too high. Nine of the alloy channels weren't compared, SiGe among them. The channel's gap, which the barrier for electrons subtracts, is unchecked, as are the density, the permittivity and the bonds.", "properties": {}}, "caveats": ["By our own rule, a cell is partly crystallised if its cations' strongest Bragg peak is over half a perfect crystal's. Glassy ones have 0.15 to 0.4 of it, and some lie between.", "The hybrid's gaps of these glasses can miss those of real films by about 2 eV either way. Silica's is 9.9 eV against a measured 8.9 (Afanas'ev and Stesmans, 2000)."], "quench_ps": 14.1, "partly_crystallised": false, "density_g_cm3": 6.985, "optical_permittivity_zz": 4.025, "gap_ev": {"r2scan": 3.935, "hse06": 5.003, "dielectric_dependent_pbe0": 5.756, "dielectric_dependent_pbe0_with_vibrations": 5.676}, "cations": {"Mg": {"anions_around": 5.167, "median_bond_angstrom": 2.054}, "Ta": {"anions_around": 5.917, "median_bond_angstrom": 1.975}}, "largest_force_left_ev_angstrom": 0.066, "structure_from_learned_potential": {"lattice_angstrom": [[11.102, 0.0, 0.0], [0.0, 11.102, 0.0], [0.0, 0.0, 11.102]], "sites_fractional": [["O", 0.922, 0.1284, 0.5413], ["Ta", 0.3732, 0.3653, 0.8773], ["O", 0.8673, 0.5546, 0.0681], ["O", 0.5801, 0.0569, 0.339], ["Ta", 0.8127, 0.0159, 0.6437], ["O", 0.4388, 0.6546, 0.3852], ["O", 0.099, 0.6209, 0.9129], ["Ta", 0.2491, 0.5644, 0.6292], ["O", 0.6733, 0.0322, 0.9214], ["O", 0.0854, 0.8533, 0.9883], ["O", 0.5352, 0.2752, 0.2531], ["O", 0.2245, 0.6276, 0.2859], ["O", 0.721, 0.2351, 0.439], ["O", 0.0326, 0.4806, 0.4251], ["Ta", 0.4998, 0.7164, 0.7103], ["Ta", 0.7153, 0.8416, 0.9441], ["O", 0.2497, 0.0617, 0.6637], ["O", 0.8901, 0.5575, 0.7485], ["Ta", 0.2075, 0.7589, 0.889], ["O", 0.1299, 0.1582, 0.4375], ["O", 0.9081, 0.1154, 0.8607], ["O", 0.4584, 0.8511, 0.6106], ["Ta", 0.0321, 0.8201, 0.5911], ["Ta", 0.809, 0.1285, 0.0123], ["Ta", 0.2878, 0.0688, 0.8251], ["O", 0.3162, 0.699, 0.9963], ["O", 0.445, 0.7521, 0.1602], ["O", 0.265, 0.4778, 0.4811], ["O", 0.1113, 0.93, 0.4957], ["O", 0.3011, 0.7044, 0.7482], ["O", 0.8205, 0.9161, 0.7867], ["O", 0.8794, 0.9529, 0.0167], ["Ta", 0.3369, 0.7658, 0.2842], ["Mg", 0.7151, 0.5776, 0.174], ["O", 0.1564, 0.6991, 0.5635], ["Ta", 0.1752, 0.4775, 0.3313], ["O", 0.9739, 0.4082, 0.9428], ["O", 0.6281, 0.6681, 0.6006], ["Ta", 0.6102, 0.1737, 0.835], ["O", 0.4558, 0.0937, 0.8238], ["O", 0.0721, 0.4468, 0.1888], ["O", 0.8415, 0.8263, 0.2595], ["O", 0.4942, 0.611, 0.8563], ["O", 0.4373, 0.2625, 0.0276], ["Ta", 0.7146, 0.9446, 0.2553], ["O", 0.1007, 0.4851, 0.661], ["O", 0.8519, 0.7358, 0.9244], ["O", 0.8247, 0.4298, 0.5436], ["Ta", 0.5559, 0.5706, 0.4686], ["Ta", 0.4773, 0.6319, 0.0255], ["Ta", 0.9285, 0.3917, 0.1247], ["O", 0.3715, 0.9074, 0.3834], ["O", 0.9276, 0.6817, 0.5247], ["O", 0.7424, 0.0957, 0.1606], ["O", 0.6913, 0.6002, 0.3677], ["Mg", 0.041, 0.2449, 0.8777], ["Ta", 0.4376, 0.3677, 0.1546], ["O", 0.9396, 0.2787, 0.2949], ["Ta", 0.9616, 0.1287, 0.3593], ["O", 0.7847, 0.4168, 0.2136], ["Ta", 0.5648, 0.2261, 0.415], ["Mg", 0.1963, 0.9869, 0.3513], ["O", 0.5395, 0.5121, 0.1474], ["O", 0.6411, 0.6849, 0.0245], ["Ta", 0.9873, 0.9494, 0.8723], ["Mg", 0.7853, 0.7541, 0.4307], ["O", 0.431, 0.5811, 0.611], ["Mg", 0.0181, 0.8812, 0.1606], ["Ta", 0.9382, 0.5799, 0.9081], ["Ta", 0.0943, 0.1211, 0.6023], ["O", 0.0478, 0.0331, 0.2516], ["O", 0.1985, 0.85, 0.2334], ["O", 0.2982, 0.9099, 0.8759], ["O", 0.3699, 0.4765, 0.0121], ["Ta", 0.5212, 0.9555, 0.4809], ["O", 0.6636, 0.9716, 0.5807], ["O", 0.6299, 0.8486, 0.3835], ["Ta", 0.9507, 0.5228, 0.5833], ["O", 0.7106, 0.1555, 0.7056], ["O", 0.6001, 0.8124, 0.8217], ["O", 0.6597, 0.8875, 0.1023], ["O", 0.0647, 0.8076, 0.7656], ["Mg", 0.8116, 0.3755, 0.3808], ["O", 0.1198, 0.0641, 0.8889], ["O", 0.869, 0.882, 0.5437], ["O", 0.2568, 0.2407, 0.877], ["O", 0.5375, 0.4011, 0.4594], ["O", 0.0036, 0.9922, 0.6886], ["O", 0.8253, 0.034, 0.3577], ["O", 0.2992, 0.4592, 0.7644], ["O", 0.942, 0.2266, 0.0656], ["O", 0.2973, 0.374, 0.2488], ["O", 0.7068, 0.2561, 0.9522], ["O", 0.0764, 0.246, 0.7009], ["O", 0.5178, 0.3235, 0.8024], ["O", 0.476, 0.1211, 0.5237]]}, "structure_after_r2scan": {"lattice_angstrom": [[10.662, 0.011, 0.481], [0.011, 11.226, -0.126], [0.481, -0.126, 11.035]], "sites_fractional": [["O", 0.9286, 0.1271, 0.5389], ["Ta", 0.362, 0.3807, 0.866], ["O", 0.8624, 0.5527, 0.0642], ["O", 0.5834, 0.054, 0.3397], ["Ta", 0.8103, 0.0224, 0.6495], ["O", 0.4419, 0.6405, 0.4063], ["O", 0.0958, 0.6301, 0.9087], ["Ta", 0.2498, 0.571, 0.6207], ["O", 0.6548, 0.0541, 0.9359], ["O", 0.0794, 0.8604, 0.9908], ["O", 0.5341, 0.2602, 0.241], ["O", 0.2196, 0.5992, 0.3057], ["O", 0.7282, 0.2362, 0.4384], ["O", 0.007, 0.4391, 0.45], ["Ta", 0.5019, 0.7192, 0.7129], ["Ta", 0.7088, 0.8401, 0.9476], ["O", 0.2568, 0.0609, 0.6556], ["O", 0.8493, 0.5318, 0.7599], ["Ta", 0.2088, 0.7648, 0.8933], ["O", 0.1477, 0.1621, 0.426], ["O", 0.9056, 0.1161, 0.8575], ["O", 0.458, 0.8527, 0.6178], ["Ta", 0.0445, 0.8267, 0.5867], ["Ta", 0.7978, 0.1357, 0.0126], ["Ta", 0.2905, 0.0702, 0.8163], ["O", 0.3181, 0.7109, 0.9984], ["O", 0.4357, 0.7199, 0.1798], ["O", 0.2533, 0.4603, 0.4885], ["O", 0.1208, 0.9397, 0.4882], ["O", 0.3047, 0.7034, 0.7457], ["O", 0.8111, 0.9192, 0.7887], ["O", 0.8577, 0.9547, 0.0065], ["Ta", 0.3315, 0.7415, 0.3177], ["Mg", 0.7074, 0.5748, 0.177], ["O", 0.1873, 0.7132, 0.5396], ["Ta", 0.1666, 0.4503, 0.3397], ["O", 0.9891, 0.412, 0.9361], ["O", 0.6417, 0.6841, 0.5946], ["Ta", 0.6024, 0.1963, 0.8501], ["O", 0.4618, 0.1012, 0.8092], ["O", 0.0666, 0.4552, 0.1956], ["O", 0.8588, 0.8278, 0.2431], ["O", 0.4926, 0.6003, 0.8538], ["O", 0.4534, 0.2593, 0.0036], ["Ta", 0.7264, 0.941, 0.2536], ["O", 0.0786, 0.5367, 0.668], ["O", 0.8518, 0.7352, 0.9155], ["O", 0.7649, 0.48, 0.5271], ["Ta", 0.5766, 0.5581, 0.4745], ["Ta", 0.4712, 0.6215, 0.0251], ["Ta", 0.9331, 0.3919, 0.1197], ["O", 0.3761, 0.8993, 0.3904], ["O", 0.9361, 0.679, 0.533], ["O", 0.7507, 0.0962, 0.1706], ["O", 0.6937, 0.619, 0.3535], ["Mg", 0.046, 0.2446, 0.8753], ["Ta", 0.4442, 0.3526, 0.1439], ["O", 0.9532, 0.2696, 0.2839], ["Ta", 0.976, 0.1247, 0.3517], ["O", 0.7855, 0.4146, 0.2217], ["Ta", 0.5687, 0.2226, 0.4072], ["Mg", 0.2172, 0.9826, 0.3377], ["O", 0.5427, 0.4957, 0.1344], ["O", 0.637, 0.6825, 0.0222], ["Ta", 0.9847, 0.9517, 0.8701], ["Mg", 0.777, 0.7572, 0.4521], ["O", 0.4456, 0.5717, 0.6196], ["Mg", 0.0367, 0.8664, 0.1756], ["Ta", 0.9333, 0.5741, 0.9017], ["Ta", 0.1047, 0.1254, 0.5931], ["O", 0.0752, 0.0306, 0.2399], ["O", 0.1947, 0.8234, 0.2562], ["O", 0.3033, 0.9131, 0.8634], ["O", 0.3559, 0.4699, 0.0192], ["Ta", 0.5155, 0.9603, 0.489], ["O", 0.6614, 0.9865, 0.5851], ["O", 0.6373, 0.8554, 0.3915], ["Ta", 0.9171, 0.5263, 0.5915], ["O", 0.7191, 0.1671, 0.7184], ["O", 0.5866, 0.8129, 0.8322], ["O", 0.6485, 0.8866, 0.1103], ["O", 0.071, 0.8144, 0.7606], ["Mg", 0.8287, 0.3748, 0.3863], ["O", 0.1176, 0.067, 0.8933], ["O", 0.8769, 0.8804, 0.5475], ["O", 0.2552, 0.2461, 0.8715], ["O", 0.5374, 0.3966, 0.4417], ["O", 0.0088, 0.9959, 0.6857], ["O", 0.8379, 0.0273, 0.3581], ["O", 0.2779, 0.4635, 0.7586], ["O", 0.9453, 0.2305, 0.0545], ["O", 0.29, 0.3521, 0.2465], ["O", 0.7085, 0.2737, 0.9642], ["O", 0.0815, 0.2526, 0.6926], ["O", 0.5172, 0.339, 0.7874], ["O", 0.4697, 0.1289, 0.5246]]}, "run_times": ["r²SCAN and HSE06 on the channel's crystal in our DFT code (8 atoms): 26 s on 16 vCPUs (Intel Xeon).", "melt, quench and vibrations of the glass with PET-MAD, 6 runs (96 atoms): 1,979 to 2,067 s each on 4 vCPUs (AMD EPYC).", "r²SCAN relaxation of the glass in our DFT code, 6 runs (96 atoms): 147 to 316 s each on 16 vCPUs (AMD EPYC).", "levels of the glass in our DFT code, once with HSE06 and twice with dielectric-dependent PBE0, 6 runs (96 atoms): 260 to 437 s each on 16 vCPUs (AMD EPYC, Intel Xeon).", "melt and quench of the insulator on the channel with PET-MAD, 10 runs (216 atoms): 671 to 1,313 s each on 16 vCPUs (AMD EPYC).", "r²SCAN relaxation of the stack in our DFT code, 10 runs (216 atoms): 101 to 351 s each on 16 vCPUs (AMD EPYC, Intel Xeon)."]}